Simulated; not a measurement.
{"formula": "CoTa2S6", "space_group": "C2/m", "property": "orbital make-up of the electronic states", "method": {"name": "r²SCAN+rVV10, with Löwdin's projections of the states", "program": "our DFT code", "known_error": "In our tests on 61 crystals, our DFT code and VASP agreed within 0.05 eV on a centre and 1 point on a share nine times in ten, but another choice of orbitals often changes a share by 10 to 60% of itself, and typically moves a centre by 0.1 eV, or by 0.3 for an early metal's d and 0.7 for a metal's p."}, "notes": ["Our DFT code projects the states on free atoms' orbitals, made orthogonal by Löwdin's method, and our own script averages over energy, so counts and shares are approximate.", "A shell's centre is the mean energy of the middle 80% of its filled states, over all its element's atoms, and its marks are the means around their 10% and 90% points. Its count includes its share of the bonds, so a formally empty shell has one too.", "Energies are from the valence-band top, and states are counted down to −12 eV, or −17 for Ta 5d and S 3p. A shell may have gaps between its marks, so its centre is a mean and needn't be a level. Weight in a distant band can pull a mark far out, and the centre too.", "The shares of the highest filled and the lowest empty state are means over any states that are degenerate with them. Those within 0.3 eV can differ, since a flatter band nearby can outweigh that state.", "The rest of the states lies in shells that aren't named, such as most elements' outer s, or in no orbital, as between the atoms. Most metals' empty p shells aren't projected on, so their neighbours' counts and shares take in part of that weight.", "These states are calculated without spin–orbit coupling, which would split Ta 5d.", "The remaining notes are on the crystal's structure and ground state.", "r²SCAN's large moments can open a gap in a chalcogenide or pnictide of Fe, Co or Ni that is really a metal, as FeSe is, though a real gap may also be over twice as wide.", "r²SCAN+rVV10 can choose the wrong magnetic order, or give one to a crystal that really has none."], "caution": "The crystal's structure or ground state is in some doubt; see the notes after the results.", "structure": {"cell": {"a": 11.974, "b": 3.266, "c": 9.921, "beta": 117.67}, "sites": [["Co", "2a", 0, 0, 0], ["Ta", "4i", 0.3153, 0, 0.7083], ["S", "4i", 0.0089, 0, 0.2273], ["S", "4i", 0.2072, 0, 0.1182], ["S", "4i", 0.3423, 0, 0.4627]], "relaxed_in": "r²SCAN+rVV10", "starting_structure": "a calculated one from the Alexandria database"}, "values": {"filled_shells": {"Co 3d": {"electrons_per_atom": 7.7, "centre_eV": -1.87, "lower_mark_eV": -4.2, "upper_mark_eV": -0.6}, "Ta 5d": {"electrons_per_atom": 3.6, "centre_eV": null, "lower_mark_eV": null, "upper_mark_eV": -1.2}, "S 3p": {"electrons_per_atom": 4.4, "centre_eV": -3.26, "lower_mark_eV": -5.6, "upper_mark_eV": -1.0}}, "shares_within_0.3_eV_of_the_valence_band_top_percent": {"S 3p": 56, "Co 3d": 30, "Ta 5d": 10, "the rest": 4}, "shares_within_0.3_eV_of_the_conduction_band_bottom_percent": {"Ta 5d": 60, "Co 3d": 16, "S 3p": 11, "the rest": 13}, "shares_of_the_highest_filled_state_percent": {"S 3p": 56, "Co 3d": 34, "Ta 5d": 7, "the rest": 3}, "shares_of_the_lowest_empty_state_percent": {"Ta 5d": 77, "S 3p": 7, "Co 3d": 1, "the rest": 15}}, "ground_state": {"method": "r²SCAN+rVV10", "program": "our DFT code", "energy_above_hull_meV_per_atom": 48, "magnetic_order": "antiferromagnetic", "kind_of_order_is_decided_in_this_method": false}, "notes_on_the_results": {"notes": ["Part of Ta 5d lies far down, among the s bands, which pull its lower mark down to −10.9 eV, and can pull its centre too, which comes out at −4.03 eV, so neither is given as a value.", "The remaining notes are on the crystal's structure and ground state.", "In its magnetic order, a distortion strains the crystal by up to 1.8% and shifts atoms by up to 0.10 Å, which is averaged out in the structure that is given.", "The ground state's band edges weren't searched for again with spin–orbit coupling, so its gap with that may be too wide."]}, "run_times": {"this_property": ["Our DFT code, r²SCAN+rVV10 single point with density of states (36 atoms, 48 k-points, 336-point k-mesh for the density of states, spin-polarised): 5.6 min on 16 vCPUs (AMD EPYC)."]}}